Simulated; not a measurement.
{"formula": "CoRuSi", "space_group": "Pnma", "property": "electric field gradients and quadrupole couplings", "method": {"name": "r²SCAN", "program": "dft", "known_error": "In our tests on 74 crystals, none a known magnet or with a U, 83 quadrupole couplings lay typically 10% from the measured ones, but small ones can be far off, and in four salts with nearly degenerate d orbitals Fe's Mössbauer splittings were mostly 1.6 to 3 times too large."}, "notes": ["The gradients are for atoms at rest. Vzz is the tensor's principal value of largest size. A coupling is the size of eQVzz/h, for the isotope's tabulated quadrupole moment Q (Stone, IAEA, INDC(NDS)-0833, 2021).", "The remaining notes are on the crystal's structure and ground state.", "r²SCAN puts the magnetic metals Cr, Fe and Co too low in energy beside many of their compounds, so one that has been made can seem unstable, most of all where that element is among its competing phases.", "r²SCAN can give a metal moments that are too large, or that the real one lacks, and can choose the wrong order."], "caution": "Some of these results are doubtful; see the notes after them.", "structure": {"cell": {"a": 4.887, "b": 4.13, "c": 7.112}, "sites": [["Co", "4c", -0.0006, 0.25, 0.2234], ["Ru", "4c", 0.1705, 0.25, 0.5937], ["Si", "4c", 0.1817, 0.25, 0.9324]], "relaxed_in": "r²SCAN", "starting_structure": "a calculated one from the Alexandria database"}, "values": {"sites": {"Co": {"Vzz_1e21_V_per_m2": 1.8, "asymmetry": 0.38, "isotope": "59Co", "quadrupole_coupling_size_MHz": 18.3, "highest_NQR_line_MHz": 3.87}, "Ru": {"Vzz_1e21_V_per_m2": -5.59, "asymmetry": 0.44, "isotope": "101Ru", "quadrupole_coupling_size_MHz": 62.2, "highest_NQR_line_MHz": 18.0}, "Si": {"Vzz_1e21_V_per_m2": -1.98, "asymmetry": 0.95}}}, "ground_state": {"method": "r²SCAN", "program": "dft", "energy_above_hull_meV_per_atom": 101, "magnetic_order": "antiferromagnetic"}, "notes_on_the_results": {"notes": ["By Löwdin's projections, Co's d orbitals hold 7.84 electrons, and dxy + dx²−y² − (dxz + dyz)/2 − dz² is +0.05, with z along the axis of Vzz. These counts move charge from anions to cations, so they compare only between sites with like neighbours, and to about 0.03 electron. A positive imbalance makes Vzz more positive, but uneven p orbitals, which aren't counted, often outweigh it.", "At Ru and Si, a coarser mesh of k-points may change the gradient by up to a quarter, or by 0.04 × 10²¹ V/m² where it is small.", "The gradients are those of the magnetic state, whose order, uneven filling of the orbitals or slight distortion can give a site a gradient or an asymmetry that the structure's symmetry forbids. Where it makes a site's atoms differ, the largest is given. Vzz runs from −1.65 to +1.80 at Co, from −5.59 to −4.92 at Ru and from −1.98 to −1.81 at Si. An NQR line leaves out the hyperfine field of that order, which would split it.", "Where the asymmetry is near 1, Vzz's sign and axis say little.", "The remaining notes are on the crystal's structure and ground state.", "In its magnetic order, a distortion strains the crystal by up to 0.4% and shifts atoms by up to 0.03 Å, which is averaged out in the structure that is given."]}, "run_times": {"this_property": ["r²SCAN single point with electric field gradients, 2 runs (48 atoms, spin-polarised): 3.2 min (100 k-points) and 8.3 min (180 k-points) on 16 vCPUs (AMD EPYC).", "r²SCAN single point (48 atoms, 180 k-points, spin-polarised): 10 min on 16 vCPUs (AMD EPYC).", "Together these used 5.7 vCPU-hours."]}}